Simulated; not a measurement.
{"formula": "LaPdSbO6", "space_group": "P312", "property": "Seebeck coefficient against doping and temperature", "of": {"carriers": "electrons"}, "method": {"name": "Boltzmann equation at a constant relaxation time, on HSE06's bands with spin–orbit coupling, as our own script fitted them to its levels and r²SCAN's", "program": "The DFT code and BoltzTraP2 26.3.1", "known_error": "In our only tests with gaps over 1 eV in r²SCAN, on three oxides and TiCoSb, whose gaps reach 2.2 eV, it fell short of all 14 measured coefficients, typically by a third."}, "notes": ["BoltzTraP2 interpolated the bands from 84 k-points that symmetry leaves distinct, and misses further points near the edges by about 2 meV.", "Each mass is that of one parabolic band with as many electrons and the same conductivity or Seebeck coefficient.", "The values without an axis are for grains of all orientations side by side.", "While one sign of carrier conducts, the coefficient depends on how the relaxation time changes with energy, and not on its length. The second set of values has scattering in proportion to the density of states, which in doped crystals missed measurements by more, nearly always falling short, and sometimes had the wrong sign.", "Doping only moves the Fermi level in the static crystal's bands, which is crude at 10²¹ per cm³. Phonon drag and polarons are left out, and whether the crystal can be so doped or so heated isn't calculated.", "The remaining notes are on the crystal's structure and ground state.", "In our tests on compounds of Rh, Ir, Pd, Pt or Au with oxygen or a halogen, the gap in r²SCAN was typically 30 to 50% narrower than HSE06's, which may itself be too wide."], "caution": "Some of these results are doubtful; see the notes after them.", "values": {"net_doping_per_cm3": [1e+18, 1e+19, 1e+20, 1e+21], "seebeck_coefficient_microvolt_per_K": {"300 K": [-660, -462, -272, -116], "600 K": [-763, -565, -368, -181], "900 K": [-805, -607, -409, -214]}, "seebeck_coefficient_with_scattering_by_density_of_states_microvolt_per_K": {"300 K": [-562, -366, -182, -50], "600 K": [-684, -486, -291, -121], "900 K": [-749, -551, -354, -168]}, "seebeck_coefficient_by_axis_microvolt_per_K": {"a": {"300 K": [-658, -460, -270, -115], "600 K": [-762, -564, -367, -181], "900 K": [-805, -606, -408, -213]}, "c": {"300 K": [-674, -476, -285, -124], "600 K": [-770, -571, -374, -184], "900 K": [-807, -609, -411, -214]}}, "conductivity_over_relaxation_time_1e18_per_ohm_m_s": {"300 K": [0.013, 0.13, 1.2, 10], "600 K": [0.0095, 0.095, 0.93, 8.4], "900 K": [0.0074, 0.074, 0.73, 6.8]}, "conductivity_over_relaxation_time_by_axis_1e18_per_ohm_m_s": {"a": {"300 K": [0.017, 0.17, 1.6, 14], "600 K": [0.012, 0.12, 1.2, 11], "900 K": [0.0097, 0.097, 0.96, 8.9]}, "c": {"300 K": [0.0044, 0.044, 0.44, 4.0], "600 K": [0.0036, 0.036, 0.36, 3.3], "900 K": [0.0029, 0.029, 0.28, 2.6]}}, "fermi_level_above_the_conduction_band_bottom_eV": {"300 K": [-0.13, -0.07, 0.0, 0.08], "600 K": [-0.33, -0.21, -0.09, 0.05], "900 K": [-0.55, -0.38, -0.2, 0.0]}, "conductivity_mass_in_electron_masses": {"300 K": [2.2, 2.2, 2.3, 2.7], "600 K": [3.0, 3.0, 3.0, 3.4], "900 K": [3.8, 3.8, 3.8, 4.2]}, "seebeck_mass_in_electron_masses": {"300 K": [3.6, 3.6, 3.8, 4.3], "600 K": [4.0, 4.0, 4.0, 4.1], "900 K": [3.7, 3.7, 3.7, 3.6]}, "highest_power_factor_over_relaxation_time_1e10_W_per_m_K2_s": {"300 K": 14, "600 K": 28, "900 K": 31}, "doping_at_that_power_factor_per_cm3": {"300 K": 8e+20, "600 K": 1e+21, "900 K": 1e+21}, "seebeck_coefficient_at_that_power_factor_microvolt_per_K": {"300 K": -131, "600 K": -181, "900 K": -214}, "gap_of_these_bands_eV": 3.5}, "structure": {"cell": {"a": 5.232, "c": 5.237}, "sites": [["La", "1a", 0, 0, 0], ["Pd", "1d", "1/3", "2/3", 0.5], ["Sb", "1f", "2/3", "1/3", 0.5], ["O", "6l", 0.3673, 0.0014, 0.7107]], "relaxed_in": "r²SCAN", "starting_structure": "a calculated one, made by putting other elements into a structure from the Materials Project or the Crystallography Open Database and relaxing it with the learned potential PET-OMat"}, "ground_state": {"method": "r²SCAN", "program": "dft", "energy_above_hull_meV_per_atom": 0, "magnetic_order": "none"}, "notes_on_the_results": {"notes": ["The bands are r²SCAN's, corrected by a fit to HSE06's own levels at 43 k-points. Near the edges the fit misses a point that is left out of it by about 5 meV, on average.", "The bands have a gap of 3.50 eV, against a gap of 2.19 eV in r²SCAN with spin–orbit coupling. HSE06 places f bands only roughly, so these results would be unreliable if the narrow f bands of La lay near a band edge, which this calculation doesn't tell.", "Within 0.3 eV of their bottom, the conduction bands have minima at a point near k = (0.67, −0.33, 0.12) (2 valleys, in one spin–orbit branch) and at a point near k = (0.67, −0.33, 0.18) (2 valleys, in one spin–orbit branch, 0.03 eV higher). Here k is in the reciprocal axes of the conventional cell. Valleys with a barrier of under 15 meV between them count as one. Where the coupling parts the spins, a valley that is named for a point may lie beside it.", "The highest power factor is sought among the dopings of 10¹⁷ to 10²¹ per cm³ that give the coefficient the carriers' own sign, and leave the Fermi level within 0.5 eV of the gap. At 600 and 900 K it is still rising at one of those limits."]}, "run_times": {"this_property": ["r²SCAN+SOC single point with band energies, 2 runs (9 atoms, 81 k-points): 13 s (bands at 44 k-points) and 13 s (bands at 53 k-points) on 16 vCPUs (AMD EPYC).", "r²SCAN+SOC single point with band energies, 2 runs (9 atoms, 81 k-points): 21 s (bands at 13 k-points) and 23 s (bands at 19 k-points) on 4 vCPUs (AMD EPYC).", "Gaussian-process model of a hybrid's correction to the bands, 3 runs: 1 to 2 s each on 4 vCPUs (Intel Xeon), summing to 4 s.", "HSE06+SOC single point with band energies, 2 runs (9 atoms, 4×4×4 k-mesh, light settings): 2.4 min (bands at 12 k-points) and 2.5 min (bands at 18 k-points) on 16 vCPUs (AMD EPYC).", "BoltzTraP2, band interpolation and Boltzmann transport (9 atoms, 18 bands, 84 irreducible k-points): 11 s on 4 vCPUs (Intel Xeon).", "BoltzTraP2, band interpolation and search for valleys (9 atoms, 18 bands, 84 irreducible k-points): 2 s on 4 vCPUs (Intel Xeon).", "Together these used 89 vCPU-minutes."]}}